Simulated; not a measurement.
{"material": "amorphous Zr₈₆Hf₁₄ oxide", "nominal_atomic_percent": {"Hf": 4.67, "O": 66.67, "Zr": 28.67}, "how_its_cells_were_made": "The learned potential PET-MAD-S 1.6 cooled 6 melts of about 100 atoms (starting temperature 3600 to 4100 K) at 83 to 240 K/ps, with its pressure corrected to DFT's, to 45% of their starting temperature, and then to 300 K in a few ps. VASP, in r²SCAN+rVV10 without spin, then relaxed each glass's atoms and volume at 0 K. Springs kept the hot anions from pairing. So fast a quench leaves more disorder than a real glass has, and the composition may really crystallise or unmix.", "cell": "Number 4 of 6. One cell's values scatter about the glass's.", "atoms_in_the_cell": {"Hf": 5, "O": 68, "Zr": 29}, "structure": {"method": "A learned potential's quench, last relaxed in r²SCAN+rVV10 by our DFT code.", "cubic_cell_side_angstrom": 10.786, "positions_angstrom": {"Hf": [[2.35, 5.77, 8.64], [2.87, 3.03, 10.18], [5.93, 1.8, 1.71], [10.48, 4.21, 8.77], [3.31, 9.65, 5.12]], "O": [[8.86, 10.52, 1.48], [3.84, 4.96, 9.74], [0.78, 3.94, 2.25], [9.65, 8.21, 2.7], [2.81, 10.18, 7.17], [10.34, 7.71, 5.4], [5.3, 7.16, 10.44], [10.19, 2.32, 8.14], [7.56, 1.07, 8.55], [7.02, 8.58, 2.54], [1.59, 6.92, 2.76], [5.37, 10.64, 1.58], [7.07, 8.85, 10.77], [6.24, 3.82, 0.16], [4.47, 6.82, 2.18], [4.01, 2.86, 5.86], [4.69, 8.2, 4.98], [4.42, 1.98, 0.25], [2.19, 1.51, 9.06], [2.21, 7.9, 5.01], [8.29, 3.45, 2.34], [3.96, 1.48, 3.03], [0.27, 6.25, 8.45], [7.97, 6.26, 10.17], [1.5, 10.31, 4.51], [3.32, 5.34, 6.82], [7.14, 1.32, 0.19], [2.92, 4.72, 4.09], [9.64, 8.53, 10.52], [1.48, 1.55, 6.56], [5.47, 8.72, 7.79], [1.37, 2.58, 4.3], [5.58, 3.41, 3.04], [8.3, 7.31, 7.19], [10.16, 0.5, 10.08], [1.74, 6.91, 10.58], [9.76, 0.38, 6.74], [0.32, 4.91, 5.26], [1.26, 4.34, 10.26], [3.59, 9.38, 3.01], [9.72, 10.03, 4.52], [8.84, 4.88, 4.24], [5.27, 5.75, 4.96], [4.69, 0.34, 5.76], [10.27, 1.43, 3.0], [2.68, 7.69, 8.3], [6.88, 0.96, 3.38], [6.01, 6.17, 7.62], [4.24, 2.96, 8.46], [1.91, 1.7, 1.16], [6.97, 5.9, 1.83], [4.95, 0.47, 8.54], [7.28, 9.38, 5.65], [7.05, 1.27, 6.06], [1.64, 9.84, 9.61], [9.08, 4.51, 7.28], [9.4, 3.54, 10.29], [10.76, 9.22, 7.83], [3.2, 4.41, 1.3], [1.54, 3.98, 7.84], [3.83, 9.45, 0.13], [1.14, 9.93, 1.89], [6.64, 3.67, 5.45], [7.64, 6.72, 4.78], [9.81, 5.88, 1.23], [9.53, 2.51, 5.26], [7.94, 9.44, 8.38], [6.72, 3.44, 8.02]], "Zr": [[8.27, 10.53, 10.19], [0.11, 0.95, 5.05], [3.58, 9.29, 8.88], [8.19, 4.5, 0.62], [8.09, 10.07, 3.3], [9.27, 9.11, 6.48], [7.02, 7.51, 8.99], [0.05, 0.61, 1.27], [0.52, 0.48, 8.3], [6.25, 7.45, 5.96], [5.33, 8.59, 1.3], [0.62, 8.52, 3.71], [8.45, 2.49, 7.02], [1.04, 5.68, 1.22], [5.64, 1.97, 4.74], [9.38, 5.97, 5.86], [1.93, 3.96, 5.84], [6.47, 10.52, 7.26], [3.42, 1.42, 7.29], [4.94, 5.45, 0.63], [6.89, 4.98, 3.74], [8.53, 7.6, 1.21], [5.23, 4.46, 6.88], [10.06, 3.48, 3.53], [6.0, 2.22, 9.42], [3.48, 6.69, 3.99], [0.52, 8.14, 9.47], [2.68, 3.13, 2.81], [3.23, 10.77, 1.63]]}}, "density": {"method": "The volume that VASP's r²SCAN+rVV10 gave after the learned potential's quench.", "known_error": "It was 4% from the measured density (root mean square) in 45 oxide glasses and dense films.", "g_per_cm3": 6.12}, "thermal_conductivity": {"method": "Calculated by the harmonic theory of Allen and Feldman, in r²SCAN+rVV10 without spin, by our plane-wave PAW DFT code. That relaxed the cell's atoms again at its volume, to 0.003 eV/Å, and found its force constants by perturbation theory, at 500 eV and Γ. They were interpolated to 4×4×4 wavevectors, with the long-ranged forces of the Born charges. A mode's diffusivity sums its couplings to the others by the heat flux, and we gave that sum's delta function a Gaussian's standard deviation of 1.1 meV, which is four spacings of the lower half of the modes. The modes have Bose–Einstein statistics, and the structure is frozen at every temperature. Anharmonicity, the long free paths of sound waves, any electrons' heat and a film's interfaces are left out.", "known_error": "It usually reads low, and it failed its check on films. For about 55 bulk oxide glasses at room temperature, it gave a median 0.8 of the measured value, and 0.65 to 1.1 for eight in ten. About a quarter of those were measured as diffusivities, which we multiplied by our own heat capacities. For 19 oxide and nitride films the median was 0.8 too, but that range was 0.5 to 1.6, and it predicted the changes between one laboratory's films no better than assuming none. In–Zn and In–Ga–Zn oxides read 0.45 to 0.75, and no oxide of Hf or Zr could be checked. Other temperatures are nearly unchecked, and the cold values can be much lower still, as Si₃N₄'s was at 100 K.", "at_300_k_w_per_m_k": 1.02, "along_x_y_and_z_at_300_k_w_per_m_k": [0.951, 1.09, 1.01], "by_temperature_w_per_m_k": {"100 K": 0.466, "150 K": 0.678, "200 K": 0.832, "250 K": 0.941, "300 K": 1.02, "400 K": 1.11, "500 K": 1.16, "600 K": 1.19}}, "dielectric_response": {"method": "Perturbation theory in r²SCAN+rVV10 by our DFT code, on a shifted 2×2×2 mesh, with the ions' part from the harmonic modes at Γ. One soft mode can dominate that part in a cell.", "known_error": "These weren't themselves checked against measurements. In 356 oxide cells both constants were a median 2% above those of a method in VASP, whose static constant erred by about 25% against measured oxides. That one was 1.6 to 1.8 times too high for five of nine films with much La or Zr, and only 0.4 to 0.6 of the four highest measured constants, those of Nb₂O₅, SrTa₂O₆, LaLuO₃ and a bismuth borate.", "electronic_dielectric_constant": 4.72, "static_dielectric_constant": 23.7, "mean_born_charges_e": {"Hf": 5.19, "O": -2.59, "Zr": 5.18}}, "notes_on_the_results": {"remarks": ["1 of the 6 melts showed Bragg peaks at first, and ended amorphous only when cooled again, faster."]}, "run_times": ["r²SCAN+rVV10 relaxation, perturbation theory with a field and Allen–Feldman sums in our DFT code (102 atoms): 590 s on 16 vCPUs (AMD EPYC)."]}